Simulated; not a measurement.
{"formula": "C14H11CrNO2", "space_group": "P-1", "property": "relaxed structure and formation energy", "method": {"name": "r²SCAN+rVV10", "program": "dft", "known_error": "On molecular and organic crystals with hydrogen in our tests, none with a Hubbard U, it put 14 formation energies 0.1 eV per atom below their measured enthalpies, and made volumes 5% too small, on average. Its competing phases and elements may have used any of our builds. Put on one zero, their energies agreed within 0.13 meV per atom in nine of ten, but about one magnetic run in fifty ended in another state."}, "notes": ["The hull is built from a list of measured and predicted phases of these elements, in the same method. Most of those were relaxed by a learned potential and then loosely by DFT, which in a few left the potential's cell as it was.", "In our tests the cohesive energies of 22 transition metals missed by 0.4 eV per atom on average, and a compound carries its elements' errors in proportion.", "The formation energy leaves out zero-point energy, which matters with so much hydrogen.", "The cohesive energy is relative to free atoms, and not to free molecules.", "An organic compound can lie far above the hull and still keep, since its bonds change only over high barriers.", "The groups are judged by their atoms' distances, and leave out bonds to metals.", "A label such as H1 counts that element's sites, in the structure's order.", "Our list of phases has no other structure of this formula, so none was compared."], "caution": "Some of these results are doubtful; see the notes after them.", "structure": {"cell": {"a": 7.48, "b": 8.264, "c": 9.599, "alpha": 90.41, "beta": 111.61, "gamma": 92.77}, "sites": [["N", "2i", 0.0955, 0.0042, 0.2699], ["H", "2i", 0.0181, 0.4031, 0.2436], ["H", "2i", 0.2646, 0.8002, 0.7424], ["H", "2i", 0.2545, 0.0531, 0.5932], ["H", "2i", 0.2696, 0.8154, 0.9266], ["H", "2i", 0.2822, 0.3561, 0.5924], ["H", "2i", 0.2968, 0.077, 0.0542], ["H", "2i", 0.3162, 0.3808, 0.0482], ["H", "2i", 0.323, 0.5186, 0.821], ["H", "2i", 0.3599, 0.9029, 0.3397], ["H", "2i", 0.3784, 0.423, 0.3423], ["H", "2i", 0.4493, 0.8354, 0.6082], ["Cr", "2i", 0.0579, 0.2193, 0.7651], ["C", "2i", 0.0024, 0.1442, 0.2428], ["C", "2i", 0.0898, 0.6921, 0.1446], ["C", "2i", 0.1001, 0.2952, 0.2674], ["C", "2i", 0.0988, 0.6925, 0.4047], ["C", "2i", 0.2144, 0.8703, 0.8165], ["C", "2i", 0.2801, 0.1233, 0.6952], ["C", "2i", 0.2809, 0.0455, 0.8261], ["C", "2i", 0.2895, 0.0165, 0.3214], ["C", "2i", 0.2941, 0.2951, 0.6945], ["C", "2i", 0.2996, 0.3061, 0.3219], ["C", "2i", 0.3024, 0.1375, 0.9561], ["C", "2i", 0.3134, 0.3093, 0.9526], ["C", "2i", 0.3174, 0.3877, 0.8241], ["C", "2i", 0.3954, 0.1629, 0.3493], ["O", "2i", 0.1883, 0.632, 0.0908], ["O", "2i", 0.1966, 0.6282, 0.5127]], "relaxed_in": "r²SCAN+rVV10", "before_relaxation": {"source": "a measured one from the Crystallography Open Database", "space_group": "P-1", "cell": {"a": 7.572, "b": 8.376, "c": 9.769, "alpha": 90.34, "beta": 111.72, "gamma": 92.6}, "sites": [["N", "2i", 0.0957, 0.0045, 0.2694], ["H", "2i", 0.029, 0.378, 0.248], ["H", "2i", 0.253, 0.819, 0.752], ["H", "2i", 0.255, 0.068, 0.612], ["H", "2i", 0.26, 0.829, 0.912], ["H", "2i", 0.278, 0.347, 0.606], ["H", "2i", 0.297, 0.087, 0.031], ["H", "2i", 0.314, 0.365, 0.026], ["H", "2i", 0.319, 0.497, 0.819], ["H", "2i", 0.352, 0.921, 0.334], ["H", "2i", 0.36, 0.398, 0.335], ["H", "2i", 0.475, 0.838, 0.619], ["Cr", "2i", 0.0564, 0.2186, 0.7645], ["C", "2i", 0.0029, 0.1425, 0.2427], ["C", "2i", 0.0904, 0.6917, 0.144], ["C", "2i", 0.0985, 0.2919, 0.2666], ["C", "2i", 0.103, 0.6926, 0.4046], ["C", "2i", 0.2125, 0.8735, 0.8155], ["C", "2i", 0.2744, 0.124, 0.6948], ["C", "2i", 0.277, 0.0464, 0.824], ["C", "2i", 0.2881, 0.0176, 0.3196], ["C", "2i", 0.2879, 0.2929, 0.6933], ["C", "2i", 0.2952, 0.3026, 0.3195], ["C", "2i", 0.299, 0.1382, 0.9514], ["C", "2i", 0.3097, 0.3077, 0.9471], ["C", "2i", 0.312, 0.3844, 0.8206], ["C", "2i", 0.3914, 0.1618, 0.3462], ["O", "2i", 0.1856, 0.6326, 0.0908], ["O", "2i", 0.2011, 0.6299, 0.5098]]}}, "values": {"formation_energy_eV_per_atom": -0.119, "energy_above_hull_meV_per_atom": 282, "cohesive_energy_eV_per_atom": 5.22, "band_gap_eV": 1.99, "gap_is_direct": false, "least_direct_gap_eV": 2.02, "density_g_per_cm3": 1.67, "volume_Å3_per_atom": 9.5, "magnetic_order": "none", "covalent_groups_of_non_metals_per_formula_unit": {"C12H11N": 1, "CO": 2}, "dimensions_of_bonding": 0, "is_polar": false, "nearest_neighbours_Å": {"H–C": 1.08, "C–O": 1.17, "N–C": 1.35, "C–C": 1.38, "Cr–C": 1.8}, "neighbours": {"N": "2 C at 1.35 and 1.36 Å (117° apart) and 1 Cr at 2.08 Å", "H1, H2, H3, H4, H5, H6, H7, H8, H9, H10 and H11": "1 C at 1.08 to 1.09 Å", "Cr": "8 C (2 at 1.80 to 1.81 and 6 at 2.17 to 2.22 Å, the nearest two 86° apart) and 1 N at 2.08 Å", "C1": "1 N at 1.36 Å and 2 C at 1.39 and 1.51 Å", "C2 and C4": "1 O at 1.17 Å and 1 Cr at 1.80 to 1.81 Å (O–C–Cr 177 to 178°)", "C3, C10 and C14": "1 H at 1.08 Å and 2 C at 1.38 to 1.39 Å (C–C–C 118 to 120°)", "C5": "2 H at 1.09 Å (107° apart) and 2 C at 1.50 and 1.51 Å (C–C–C 109°)", "C6, C9, C11, C12 and C13": "1 H at 1.08 Å, 2 C at 1.41 to 1.42 Å (C–C–C 119 to 121°) and 1 Cr at 2.18 to 2.22 Å", "C7": "3 C (2 at 1.41 and 1 at 1.50 Å) and 1 Cr at 2.17 Å", "C8": "1 H at 1.08 Å, 1 N at 1.35 Å and 1 C at 1.38 Å (N–C–C 123°)", "O1 and O2": "1 C at 1.17 Å"}, "lowest_mixture_of_other_formulas": [{"formula": "C", "share_of_atoms": 0.422}, {"formula": "CH4", "space_group": "I-43m", "share_of_atoms": 0.302, "formation_energy_eV_per_atom": -0.258, "structure_is_from": "the Materials Project"}, {"formula": "NH3", "space_group": "P2_13", "share_of_atoms": 0.138, "formation_energy_eV_per_atom": -0.365, "structure_is_from": "the Materials Project"}, {"formula": "CrO(OH)", "space_group": "Pmn2_1", "share_of_atoms": 0.138, "formation_energy_eV_per_atom": -1.982, "structure_is_from": "the Materials Project"}], "energy_above_that_mixture_meV_per_atom": 282}, "measured": ["Measured at 173 K: a = 7.572 Å, b = 8.376 Å, c = 9.769 Å, α = 90.34°, β = 111.72° and γ = 92.60° (Duke et al., Organometallics, 2014; COD 4082339). The relaxed volume is 4.2% smaller. In the measured cell, the relaxed fractional coordinates put every atom but H within 0.06 Å of its measured place, and every H within 0.25 Å. A measured place of H is often rough, above all where it was found with X-rays, which hardly see H and put it too near the atom that it is bonded to."], "notes_on_the_results": {"notes": ["DFT reaches this structure both by itself and after a learned potential has taken the relaxation's first steps. No distortion of lower symmetry was looked for, except any that an order of spins or orbitals brings, so the crystal may be unstable against one.", "The strongest bonds, judged by their lengths, form separate CrC₁₄O₂NH₁₁ groups, and the shortest contact between those is H–H at 2.22 Å. Between atoms other than H it is C–O at 3.24 Å.", "The formation energy is relative to N₂ molecules, H₂ molecules, antiferromagnetic bcc Cr, graphite and O₂ molecules.", "No moments survive from a start with parallel spins.", "The band gap is indirect, from the zone-boundary point k = (0, 0.5, 0) to a point near k = (0.13, 0, 0.33). The least direct gap lies at a point near k = (0.2, −0.07, 0.25). Here k is in the reciprocal axes of the conventional cell.", "In our tests on crystals of molecules, so narrow a gap in r²SCAN+rVV10 was typically 25 to 40% narrower than HSE06's."]}, "run_times": {"relaxation_and_ground_state": ["The learned potential PET-OMat, first guess at the structure, which DFT may not use (58 atoms): 43 s on 4 vCPUs (AMD EPYC).", "r²SCAN+rVV10 single point, 2 runs (58 atoms, spin-polarised): 17 s (18 k-points) and 20 s (3×3×3 k-mesh) on 16 vCPUs (AMD EPYC).", "r²SCAN+rVV10 relaxation, 4 runs (58 atoms): from 11 s (3×3×3 k-mesh, 2 steps) to 42 s (18 k-points, 15 steps) on 16 vCPUs (AMD EPYC), summing to 91 s.", "r²SCAN+rVV10 single point with band energies, 2 runs (58 atoms, 3×3×3 k-mesh): 21 s (bands at 53 k-points) and 30 s (bands at 108 k-points) on 16 vCPUs.", "Together these used 51 vCPU-minutes."]}}